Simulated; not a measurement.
{"step": "Ni(dmap)2* + H* → Ni(dmap)* + Hdmap*", "abbreviations": {"Hdmap": "1-dimethylamino-2-propanol, C5H13NO", "dmap": "1-dimethylamino-2-propoxide, C5H12NO"}, "face": "δ-Ni₂Si(100)", "about": "Part of a network of reactions for the thermal atomic layer deposition of Ni2Si on itself. The slab was cut from the crystal at rev-vdW-DF2's lattice (a = 5.016, b = 3.715, c = 7.040 Å), and is 6.9 Å thick, with its lowest 44% of atoms held and Ni outermost. In rev-vdW-DF2 it had the lowest surface energy, by only 1 to 3%, of 57 endings of 9 low-index faces that aren't polar, each in its smallest cell, at chemical potentials midway between those of the film's equilibria with its two neighbouring solids. In rev-vdW-DF2's tests of this slab with Cl, CO and an adatom, a finer k-mesh than the energies' moved an energy of adsorption by up to 0.007 eV (0.5%), a wider cell (where the site was the same) by 0.009 eV (0.7%), and more held layers by 0.07 eV (5.0%), where the percentages are of those energies' mean size. The film is taken to be this form of the crystal, though it may grow in another, or be amorphous.", "method": "Plane-wave PAW DFT in our DFT code. rev-vdW-DF2 made the structures and vibrations, from starts that learned potentials proposed, and r²SCAN+rVV10, optB88-vdW and RPBE are single points on those structures. optB88-vdW is close kin to rev-vdW-DF2, so their agreement shows little, and RPBE has no dispersion, so it binds large fragments too weakly. A star marks what is adsorbed. Each fragment is alone in its cell on a clean face, where a film that grows is crowded and rough. Energies are electronic, with no zero-point energy unless they say so. The slab is Ni72Si36, with its lowest 48 atoms held, in a cell of 1.57 nm² by 25 Å, with a dipole correction. Its k-mesh is 2×2 shifted for structures and 2×2 shifted for energies, which are extrapolated from a Gaussian smearing of 0.2 eV. Each energy had a search for lower electronic states. rev-vdW-DF2's also tested for a magnet, and the other methods have spin only where it found one. Wavenumbers are with the slab held still, so by the reduced mass the stretch of a bond to one of its atoms is too low, by up to about half where that atom is much the lighter. Reactants and products are each at their lowest found, and apart, from runs that aren't among those timed here. For a metal complex that any cycle doses, a whole silane, H2, O2, O3 and N2O, that is only among the forms in which it lands from the gas. Atoms count as bonded within 1.22 times the sum of their covalent radii plus 0.1 Å, and hollows of different stacking aren't told apart.", "search": "The learned potential PET-MAD began 64 scans, and refined the lowest. Another learned potential climbed from 32 copies of the lowest tops. DFT tried 3 of the lowest paths, and a lower one may exist. Moves between sites and conformers are taken to be faster than the step. One calculator jumped between all these structures, which is the likely cause of any warning on its trajectory's energy.", "known_errors": ["Against 15 barriers of small molecules on Ru, Rh, Ir and NiAl, derived from measurements (three are those of functionals that match molecular beams, one of them RPBE), the mean absolute error was 0.41 eV (46% of the mean size) in rev-vdW-DF2, 0.50 (55%) in r²SCAN+rVV10, 0.35 (39%) in optB88-vdW and 0.16 (18%) in RPBE. On average rev-vdW-DF2 put the 7 from the gas 0.56 eV (77%) too low, the 5 splittings on the surface 0.29 eV (31%) too low and the 3 recombinations 0.28 eV (22%) too high. In rev-vdW-DF2, 29 differences between them of over 0.2 eV (0.87 on average) were 58% off, and 86% had the right sign. So rev-vdW-DF2 missed our pass mark (0.2 eV and 25%, with differences under 50% off and 85% right in sign). RPBE met it. Trends between faces are barely tested. No measured case had a halogen, a precursor or a large ligand, or was on Mo or a silicide.", "In all 26 whole reactions that were checked against tabulated enthalpies (of metal halides, carbonyls and RuO₄), all four methods put the way from the gaseous precursor to the film too far uphill, by a mean 1.6 to 1.9 eV a molecule (47% to 57% of the mean size). Their spread doesn't show this error, and how it's shared among the steps is unknown.", "A random 162 steps were searched again on PET-MAD alone, about three times as hard and from another seed. In rev-vdW-DF2 its top was over 0.1 eV lower (about 14% of a typical barrier) in 24, and that much higher in 11. Only 10 of the lower ones were converged saddles that lead to the products, and those were at most 0.5 eV lower.", "As a test of the program alone, VASP made r²SCAN+rVV10 single points on the same structures for 1099 steps of smaller fragments without spin. Its barriers differed from our DFT code's by a mean 0.004 eV (0.6% of their mean size), and by at most 0.03."], "outcome": "On the lowest proposed path DFT couldn't converge this step's saddle, so the barrier is only an estimate, which may be too high or too low. The top is no stationary point: DFT relaxed it with its reacting coordinates held where PET-MAD's path was highest, and with springs on any other bond within the adsorbate that was about to part. Its distances from the slab were held too, as a first relaxation slid away from that point or was otherwise unsound. ", "reaction_energy_eV": {"rev-vdW-DF2": -1.42, "r²SCAN+rVV10": -1.26, "optB88-vdW": -1.38, "RPBE": -1.71, "range": "0.45 eV, 31% of their mean size (0.16 eV without RPBE)", "signs": "agree"}, "in_rev-vdW-DF2": {"apart": {"Ni(dmap)2*": "Ni to 2 Ni; O to 1 Ni (×2)", "H*": "H to 2 Ni", "Ni(dmap)*": "Ni to 3 Ni and 3 Si; O to 1 Ni and 1 Si", "Hdmap*": "O to 1 Ni; N to 1 Ni"}, "at_the_top": {"bonds_to_the_slab_Å": {"Ni1–Si(s)": [2.23], "Ni1–Ni(s)": [2.34, 2.4], "O8–Ni(s)": [1.85], "O27–Ni(s)": [1.89], "H40–Ni(s)": [1.62, 1.68]}, "own_bonds_Å": {"C2–C6": 1.53, "C6–O8": 1.41, "C6–C9": 1.54, "C9–N12": 1.46, "N12–C13": 1.45, "N12–C17": 1.46, "C21–C25": 1.52, "Ni1–O27": 1.95, "C25–O27": 1.43, "C25–C28": 1.53, "Ni1–N31": 2.04, "C28–N31": 1.49, "N31–C32": 1.48, "N31–C36": 1.47}, "bader_charge_e": -0.75, "bader_charges_e": {"Ni1": 0.38, "C2": 0.02, "C6": 0.55, "O8": -1.01, "C9": 0.34, "N12": -0.95, "C13": 0.32, "C17": 0.34, "C21": 0.01, "C25": 0.51, "O27": -1.0, "C28": 0.28, "N31": -0.94, "C32": 0.29, "C36": 0.29}, "work_function_eV": {"clean": 4.96, "with_it": 3.96}, "d_band_centre_of_the_bonded_atoms_when_clean_eV": -1.44, "moment_of_the_cell_μB": 1.1, "largest_move_of_a_slab_atom_Å": 0.25, "wavenumbers_cm-1": "24i 39 50 57 62 73 85 101 123 138 148 158 165 169 197 208 212 224 232 234 251 259 269 275 297 308 325 334 338 389 398 403 410 457 465 477 511 514 552 574 817 820 834 856 885 897 912 914 986 1004 1009 1016 1029 1047 1052 1059 1067 1076 1082 1087 1109 1130 1154 1171 1172 1232 1246 1251 1256 1277 1288 1300 1306 1317 1336 1339 1347 1373 1377 1386 1395 1401 1402 1406 1409 1418 1419 1423 1425 1428 1432 1435 1439 1443 1452 1462 2756 2794 2808 2822 2837 2864 2875 2892 2897 2915 2923 2928 2953 2955 2962 2985 2987 2999 3009 3010 3013 3021 3044 3089", "structure_Å": "Ni1 0.00 0.00 1.28; C2 3.14 -3.76 2.81; H3 3.59 -3.15 3.61; H4 3.83 -3.72 1.94; H5 3.08 -4.81 3.14; C6 1.78 -3.20 2.39; H7 1.38 -3.87 1.60; O8 1.97 -1.88 1.92; C9 0.79 -3.19 3.56; H10 0.69 -4.23 3.97; H11 1.20 -2.56 4.36; N12 -0.52 -2.65 3.19; C13 -1.29 -3.57 2.37; H14 -1.58 -4.49 2.92; H15 -2.20 -3.07 2.00; H16 -0.72 -3.89 1.48; C17 -1.31 -2.31 4.36; H18 -1.62 -3.21 4.94; H19 -2.23 -1.78 4.04; H20 -0.75 -1.66 5.05; C21 -3.02 2.30 2.86; H22 -3.00 2.92 1.95; H23 -3.08 2.96 3.74; H24 -3.92 1.67 2.84; C25 -1.79 1.41 2.94; H26 -1.82 0.87 3.91; O27 -1.79 0.39 1.94; C28 -0.49 2.21 2.86; H29 -0.52 2.86 1.96; H30 -0.36 2.86 3.75; N31 0.68 1.31 2.70; C32 0.95 0.51 3.92; H33 0.08 -0.09 4.17; H34 1.21 1.18 4.76; H35 1.79 -0.17 3.70; C36 1.88 2.10 2.38; H37 2.73 1.43 2.21; H38 1.70 2.70 1.48; H39 2.12 2.78 3.22; H40 2.76 -0.33 0.63; Si(s) 0.53 0.72 -0.76; Ni(s) -1.88 0.71 0.08; Ni(s) 1.57 -1.43 0.18; Ni(s) 2.80 0.75 -0.58"}}, "notes": ["Ni(dmap)2* is taken as it lands from the gas, with no full bond from its Ni to the slab. A form with one may be much lower, and may be the one in which it lands on another face.", "Whatever has over nine atoms other than H is in a wider cell than the rest. Each energy is taken against its own cell's clean slab."], "doubts": ["Some of these results are doubtful; see the notes after them."], "notes_on_the_results": {"doubts": ["The top has a moment in r²SCAN+rVV10 that differs from rev-vdW-DF2's by over 2 μB, so that energy may include the slab's own magnetism."]}, "run_times": ["a search for a fragment's poses with the learned potential PET-MAD (147 atoms): 1,994 s on 16 vCPUs (AMD EPYC).", "a search for a step's saddles with the learned potential PET-MAD (148 atoms): 7,835 s on 16 vCPUs (AMD EPYC).", "rev-vdW-DF2 search for a saddle and its ends in our DFT code, with the learned potential PET-MAD choosing the steps (148 atoms): 38,834 s on 16 vCPUs (Intel Xeon).", "rev-vdW-DF2 relaxation of a slab in our DFT code (108 atoms): 70 s on 16 vCPUs (AMD EPYC).", "rev-vdW-DF2 single point on a slab in our DFT code, with a search for lower electronic states, 3 runs (108 to 148 atoms): 65 to 739 s each on 16 vCPUs (AMD EPYC).", "r²SCAN+rVV10 single point on a slab in our DFT code, with a search for lower electronic states, 2 runs (108 to 148 atoms): 272 to 1,915 s each on 16 vCPUs (AMD EPYC, Intel Xeon).", "optB88-vdW single point on a slab in our DFT code, with a search for lower electronic states, 2 runs (108 to 148 atoms): 76 to 333 s each on 16 vCPUs (AMD EPYC).", "RPBE single point on a slab in our DFT code, with a search for lower electronic states, 2 runs (108 to 148 atoms): 70 to 358 s each on 16 vCPUs (AMD EPYC).", "searches for saddles and their ends with a learned potential, and not DFT (148 atoms): 23 s on one shared H100.", "rev-vdW-DF2 relaxation of a held top in our DFT code, with the learned potential PET-MAD choosing the steps (148 atoms): 754 s on 16 vCPUs (Intel Xeon).", "rev-vdW-DF2 force constants of an adsorbate by finite differences in our DFT code, 7 runs (148 atoms): 1,895 to 6,113 s each on 16 vCPUs (AMD EPYC, Intel Xeon)."]}